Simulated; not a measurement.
{"step": "Ta(NH3)F5* → Ta(NH2)(HF)F4*", "face": "ε-TaN(10-11)", "about": "Part of a network of reactions for the thermal atomic layer deposition of TaN on itself. The slab was cut from the crystal at rev-vdW-DF2's lattice (a = 5.210, c = 2.913 Å), and is 9.2 Å thick, with its lowest 58% of atoms held and N outermost. In rev-vdW-DF2 it had the lowest surface energy of 12 endings with the film's own formula, of 4 low-index faces that aren't polar, each in its smallest cell. In rev-vdW-DF2's tests of this slab with Cl, CO and an adatom, a finer k-mesh than the energies' moved an energy of adsorption by up to 0.02 eV (0.7%), a wider cell (where the site was the same) by 0.006 eV (0.3%), and more held layers by 0.03 eV (1.1%), where the percentages are of those energies' mean size. Vibrations are taken on a rigid slab, so by the reduced mass the stretch of a bond to one of its N, other than H's, can be a quarter or more too low. The film is taken to be this form of the crystal, though it may grow in another, or be amorphous.", "method": "Plane-wave PAW DFT in our DFT code. rev-vdW-DF2 made the structures and vibrations, from starts that learned potentials proposed, and r²SCAN+rVV10, optB88-vdW and RPBE are single points on those structures. optB88-vdW is close kin to rev-vdW-DF2, so their agreement shows little, and RPBE has no dispersion, so it binds large fragments too weakly. A star marks what is adsorbed. Each fragment is alone in its cell on a clean face, where a film that grows is crowded and rough. Energies are electronic, with no zero-point energy unless they say so. The slab is Ta48N48, with its lowest 56 atoms held, in a cell of 1.12 nm² by 27.5 Å, with a dipole correction. Its k-mesh is 2×2 shifted for structures and 3×3 shifted for energies, which are extrapolated from a Gaussian smearing of 0.2 eV. Each energy had a search for lower electronic states. rev-vdW-DF2's also tested for a magnet, and the other methods have spin only where it found one. Wavenumbers are with the slab held still, so by the reduced mass the stretch of a bond to one of its atoms is too low, by up to about half where that atom is much the lighter. Reactants and products are each at their lowest found, and apart, from runs that aren't among those timed here. Atoms count as bonded within 1.22 times the sum of their covalent radii plus 0.1 Å, and hollows of different stacking aren't told apart.", "search": "The learned potential PET-MAD began 36 scans and 80 guesses with the bonds half made, and refined the lowest, which it also tried at 24 other places. Another learned potential climbed from 32 copies of the lowest tops. A second search began from a low pose of Ta(NH3)F5* that DFT had relaxed. DFT tried 2 of the lowest paths, and a lower one may exist. Moves between sites and conformers are taken to be faster than the step. One calculator jumped between all these structures, which is the likely cause of any warning on its trajectory's energy.", "known_errors": ["Against 15 barriers of small molecules on Ru, Rh, Ir and NiAl, derived from measurements (three are those of functionals that match molecular beams, one of them RPBE), the mean absolute error was 0.41 eV (46% of the mean size) in rev-vdW-DF2, 0.50 (55%) in r²SCAN+rVV10, 0.35 (39%) in optB88-vdW and 0.16 (18%) in RPBE. On average rev-vdW-DF2 put the 7 from the gas 0.56 eV (77%) too low, the 5 splittings on the surface 0.29 eV (31%) too low and the 3 recombinations 0.28 eV (22%) too high. In rev-vdW-DF2, 29 differences between them of over 0.2 eV (0.87 on average) were 58% off, and 86% had the right sign. So rev-vdW-DF2 missed our pass mark (0.2 eV and 25%, with differences under 50% off and 85% right in sign). RPBE met it. Trends between faces are barely tested. No measured case had a halogen, a precursor or a large ligand, or was on Mo or a silicide.", "In all 26 whole reactions that were checked against tabulated enthalpies (of metal halides, carbonyls and RuO₄), all four methods put the way from the gaseous precursor to the film too far uphill, by a mean 1.6 to 1.9 eV a molecule (47% to 57% of the mean size). Their spread doesn't show this error, and how it's shared among the steps is unknown.", "A random 162 steps were searched again on PET-MAD alone, about three times as hard and from another seed. In rev-vdW-DF2 its top was over 0.1 eV lower (about 14% of a typical barrier) in 24, and that much higher in 11. Only 10 of the lower ones were converged saddles that lead to the products, and those were at most 0.5 eV lower.", "As a test of the program alone, VASP made r²SCAN+rVV10 single points on the same structures for 1099 steps of smaller fragments without spin. Its barriers differed from our DFT code's by a mean 0.004 eV (0.6% of their mean size), and by at most 0.03."], "outcome": "On the lowest proposed path DFT couldn't converge this step's saddle, so the barrier is only an estimate, which may be too high or too low. The top is no stationary point: DFT relaxed it with its reacting coordinates held where PET-MAD's path was highest, and with springs on any other bond within the adsorbate that was about to part. ", "reaction_energy_eV": {"rev-vdW-DF2": 0.95, "r²SCAN+rVV10": 1.01, "optB88-vdW": 0.99, "RPBE": 0.94, "range": "0.07 eV, 7% of their mean size (0.06 eV without RPBE)", "signs": "agree"}, "in_rev-vdW-DF2": {"apart": {"Ta(NH3)F5*": "Ta to 1 N and 4 Ta; F to 1 Ta (×3)", "Ta(NH2)(HF)F4*": "Ta to 1 N and 4 Ta; F to 1 Ta (×2); N to 1 Ta"}, "at_the_top": {"bonds_to_the_slab_Å": {"Ta1–N(s)": [1.98], "Ta1–Ta(s)": [3.03, 3.19], "F2–Ta(s)": [2.17, 2.26], "F6–Ta(s)": [2.05], "N7–Ta(s)": [2.68]}, "own_bonds_Å": {"Ta1–F2": 2.24, "Ta1–F3": 2.45, "Ta1–F4": 1.89, "Ta1–F5": 1.88, "Ta1–F6": 2.16, "Ta1–N7": 2.22}, "bader_charge_e": -0.62, "bader_charges_e": {"Ta1": 2.72, "F2": -0.78, "F3": -0.72, "F4": -0.64, "F5": -0.62, "F6": -0.72, "N7": -1.27}, "work_function_eV": {"clean": 4.28, "with_it": 4.61}, "d_band_centre_of_the_bonded_atoms_when_clean_eV": 0.9, "largest_move_of_a_slab_atom_Å": 0.18, "wavenumbers_cm-1": "57i 16i 81 89 107 111 132 158 180 188 219 236 267 288 311 348 396 406 443 491 573 609 635 665 735 883 1479 3189 3339 3433"}}, "run_times": ["a search for a fragment's poses with the learned potential PET-MAD (106 atoms): 953 s on 16 vCPUs (Intel Xeon).", "a search for a step's saddles with the learned potential PET-MAD, 2 runs (106 atoms): 2,985 to 4,643 s each on 16 vCPUs (AMD EPYC).", "rev-vdW-DF2 search for a saddle and its ends in our DFT code, with the learned potential PET-MAD choosing the steps, 2 runs (106 atoms): 7,388 to 7,650 s each on 16 vCPUs (AMD EPYC, Intel Xeon).", "rev-vdW-DF2 relaxation of a slab in our DFT code (96 atoms): 72 s on 16 vCPUs (AMD EPYC).", "rev-vdW-DF2 single point on a slab in our DFT code, with a search for lower electronic states, 3 runs (96 to 106 atoms): 88 to 674 s each on 16 vCPUs (AMD EPYC, Intel Xeon).", "r²SCAN+rVV10 single point on a slab in our DFT code, with a search for lower electronic states, 2 runs (96 to 106 atoms): 280 to 739 s each on 16 vCPUs (AMD EPYC, Intel Xeon).", "optB88-vdW single point on a slab in our DFT code, with a search for lower electronic states, 2 runs (96 to 106 atoms): 127 to 302 s each on 16 vCPUs (Intel Xeon).", "RPBE single point on a slab in our DFT code, with a search for lower electronic states, 2 runs (96 to 106 atoms): 103 to 106 s each on 16 vCPUs (AMD EPYC, Intel Xeon).", "searches for saddles and their ends with a learned potential, and not DFT (106 atoms): 34 s on one shared H100.", "rev-vdW-DF2 force constants of an adsorbate by finite differences in our DFT code, 2 runs (106 atoms): 786 to 1,324 s each on 16 vCPUs (AMD EPYC)."]}